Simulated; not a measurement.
{"formula": "Ba6Y2Ti4O17", "space_group": "P6_3/mmc", "property": "Bader charges", "method": {"name": "r²SCAN, with Bader's analysis of the density", "program": "our DFT code", "known_error": "In our tests on over 100 crystals, our DFT code's and VASP's mean charges of an element differed by 0.01 e in the median, and by about 0.3 e at most, in perchlorates, where our DFT code's match a calculation with all the electrons."}, "notes": ["Sites are numbered by element in the order of the structure's list, and are given only where an element's atoms differ by 0.05 e or more.", "A Bader charge is not an oxidation state: in a salt it's usually smaller, and in an alloy it also counts how the atoms share the space.", "Our own script averages the atoms' charges, and gives any maximum of the density on a bond between two like atoms of a non-metal or metalloid to those atoms.", "The remaining notes are on the crystal's structure and ground state.", "In a wide-gap oxide of Ti, V, Nb, Ta, Mo or W, the gap in r²SCAN is typically 0 to 15% below the measured edge of absorption, by our tests."], "values": {"mean_charges_e": {"Ba": 1.59, "Y": 2.21, "Ti": 2.24, "O": -1.35}, "charges_of_unlike_sites_e": {"Ba1": 1.64, "Ba2": 1.59, "Ba3": 1.57, "Ba4": 1.58, "Ti1": 2.3, "Ti2": 2.18, "O1": -1.27, "O2": -1.36, "O3": -1.35, "O4": -1.36}, "mean_basin_volumes_Å3": {"Ba": 23.7, "Y": 12.0, "Ti": 7.5, "O": 15.1}}, "structure": {"cell": {"a": 5.934, "c": 29.719}, "sites": [["Ba", "2a", 0, 0, 0], ["Ba", "2b", 0, 0, 0.25], ["Ba", "4f", "1/3", "2/3", 0.0897], ["Ba", "4f", "1/3", "2/3", 0.6843], ["Y", "4e", 0, 0, 0.1268], ["Ti", "4f", "1/3", "2/3", 0.2039], ["Ti", "4f", "1/3", "2/3", 0.5543], ["O", "4f", "1/3", "2/3", 0.005], ["O", "6h", 0.4819, 0.9638, 0.25], ["O", "12k", 0.1681, 0.3362, 0.5772], ["O", "12k", 0.1757, 0.3514, 0.1698]], "relaxed_in": "r²SCAN", "starting_structure": "a measured one from the Crystallography Open Database"}, "ground_state": {"method": "r²SCAN", "program": "our DFT code", "energy_above_hull_meV_per_atom": 0, "magnetic_order": "none"}, "run_times": {"this_property": ["Our DFT code, r²SCAN single point with Bader charges (58 atoms, 98 k-points): 50 s on 16 vCPUs (AMD EPYC)."]}}